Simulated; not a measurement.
{"formula": "CrV2O7", "space_group": "Pa-3", "property": "magnetocrystalline anisotropy and orbital moments", "method": {"name": "r²SCAN with spin–orbit coupling, by second variation with a local stand-in for r²SCAN's exchange–correlation kernel in the spins' response", "program": "dft", "known_error": "Our tests hardly cover such a crystal, and so don't give its error."}, "notes": ["The crystal and its order are cubic, so to second order in the coupling no direction is favoured. The fourth-order constant that is left isn't calculated.", "Orbital moments are means over a site's atoms, within atomic spheres, in second variation, and positive where parallel to the atom's spin.", "The finest k-mesh has 32 points, with 313 empty bands and a smearing of 0.05 eV.", "The remaining notes are on the crystal's structure and ground state.", "r²SCAN+U can choose the wrong magnetic order, or give one to a crystal that really has none."], "caution": "Some of these results are doubtful; see the notes after them.", "values": {"anisotropy_constant_MJ_per_m3": null, "spin_magnetisation_T": 0.16, "orbital_moments_μB": {"spins along a": {"Cr": -0.039, "V": -0.002}}}, "structure": {"cell": {"a": 8.408}, "sites": [["Cr", "4a", 0, 0, 0], ["V", "8c", 0.3786, 0.3786, 0.3786], ["O", "4b", 0.5, 0.5, 0.5], ["O", "24d", 0.0647, 0.6872, 0.396]], "relaxed_in": "r²SCAN+U (U = 1 eV on Cr and 1 eV on V)", "starting_structure": "a calculated one from the Materials Project"}, "ground_state": {"method": "r²SCAN+U", "program": "dft", "energy_above_hull_meV_per_atom": 62, "magnetic_order": "ferromagnetic"}, "notes_on_the_results": {"notes": ["These values may be far off, even in sign, since it is an insulator whose Cr has 2 of one spin's d orbitals, and none of the other's, over 80% full.", "Spin–orbit coupling is added to the collinear state by second variation. In r²SCAN the spin moments within atomic spheres are Cr 1.64, V 0.07 μB. This calculation leaves out the U, so its moments and gap differ from the ground state's. Without spin–orbit coupling, and on a rough k-mesh, the gap is about 0.3 eV.", "The remaining notes are on the crystal's structure and ground state.", "In our tests on oxides of tetravalent or pentavalent Cr, so narrow a gap in r²SCAN with a U was typically a quarter of HSE06's. So it may be several times too narrow, though the only one that we could set against measurement was too wide."]}, "run_times": {"this_property": ["r²SCAN single point with force-theorem magnetic anisotropy (40 atoms, 32 k-points, spin-polarised): 73 s on 16 vCPUs (AMD EPYC)."]}}